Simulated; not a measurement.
{"formula": "YRh3Sn2", "space_group": "P6/mmm", "property": "Bader charges", "method": {"name": "r²SCAN, with Bader's analysis of the density", "program": "our DFT code", "known_error": "In our tests on over 100 crystals, our DFT code's and VASP's mean charges of an element differed by 0.01 e in the median, and by about 0.3 e at most, in perchlorates, where our DFT code's match a calculation with all the electrons."}, "notes": ["A Bader charge is not an oxidation state: in a salt it's usually smaller, and in an alloy it also counts how the atoms share the space.", "Our own script averages the atoms' charges, and gives any maximum of the density on a bond between two like atoms of a non-metal or metalloid to those atoms.", "Electrons between the atoms, as in an electride, count as an atom's unless the density has a maximum there.", "The values leave out spin–orbit coupling."], "structure": {"cell": {"a": 5.733, "c": 4.075}, "sites": [["Y", "1a", 0, 0, 0], ["Rh", "3g", 0.5, 0, 0.5], ["Sn", "2c", "1/3", "2/3", 0]], "relaxed_in": "r²SCAN", "starting_structure": "a calculated one from the Alexandria database"}, "values": {"mean_charges_e": {"Y": 1.82, "Rh": -0.83, "Sn": 0.33}, "mean_basin_volumes_Å3": {"Y": 17.1, "Rh": 20.9, "Sn": 18.1}}, "ground_state": {"method": "r²SCAN", "program": "our DFT code", "energy_above_hull_meV_per_atom": 89, "magnetic_order": "none"}, "run_times": {"this_property": ["Our DFT code, r²SCAN single point with Bader charges (6 atoms, 972 k-points): 32 s on 4 vCPUs (Intel Xeon)."]}}